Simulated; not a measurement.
{"formula": "Ba3SrTa2O9", "space_group": "P-3m1", "property": "surface energy and band edges", "of": {"face": "(0 1 -1 1)", "terminations": ["half a plane of BaO, with Ba at 0.10 Å beneath it as cut", "half a plane of BaO, with Ba at 0.10 Å beneath it as cut"]}, "method": {"name": "r²SCAN on a slab", "program": "dft"}, "notes": ["The cut leaves half of one plane on each side, and a face that ends in a whole plane can have very different values.", "The cut breaks 31.1 Ba–O (2.92 to 3.35 Å), 3.7 Sr–O (2.38 Å) and 1.8 Ta–O (2.13 Å) bonds per nm², for the two new faces together.", "The slab's two sides end in the same planes, but their atoms may lie differently, so its energy and stress are their means, and any pair of numbers has one for each.", "The slab is bare and stoichiometric. A learned potential (PET-OMat) chose its cut and starting positions, from which r²SCAN relaxed it, with its middle held.", "The values leave out spin–orbit coupling.", "The remaining notes are on the crystal's structure and ground state.", "In a wide-gap oxide of Ti, V, Nb, Ta, Mo or W, the gap in r²SCAN is typically 0 to 15% below the measured edge of absorption, by our tests.", "With spin–orbit coupling a gap in r²SCAN is usually too narrow, so it needn't be nearer the real one than the gap without."], "caution": "Some of these results are doubtful; see the notes after them.", "values": {"mean_surface_energy_J_per_m2": null, "ionisation_energy_eV": null, "electron_affinity_eV": null}, "structure": {"cell": {"a": 5.962, "c": 7.571}, "sites": [["Ba", "1a", 0, 0, 0], ["Ba", "2d", "1/3", "2/3", 0.3108], ["Sr", "1b", 0, 0, 0.5], ["Ta", "2d", "1/3", "2/3", 0.8354], ["O", "3e", 0.5, 0, 0], ["O", "6i", 0.1781, 0.8219, 0.7001]], "relaxed_in": "r²SCAN", "starting_structure": "a calculated one from the Materials Project", "slab": {"atoms": 90, "thickness_A": 12.8, "surface_cell": {"a": 9.64, "b": 11.92, "gamma": 72.0}}}, "ground_state": {"method": "r²SCAN", "program": "dft", "energy_above_hull_meV_per_atom": 0, "magnetic_order": "none"}, "notes_on_the_results": {"notes": ["More than 3.5 Å below the face, neighbouring atoms move 0.7 Å against each other as the slab relaxes, so it may no longer be a piece of this crystal. So its figures are unreliable, and none is given as a value."], "on_the_method": {"known_error": "None applies, since it gives no value."}}, "run_times": {"this_property": ["The learned potential PET-OMat, first guess at the structure, which DFT may not use (15 atoms): 11 s on 4 vCPUs (Intel Xeon).", "The learned potential PET-OMat, screening and relaxations of candidate slabs, 3 runs (at most 128 atoms): from 2.1 min (1 face) to 11 min (12 faces) on 16 vCPUs, summing to 16 min.", "r²SCAN relaxation in a fixed cell, 9 runs (cell with vacuum): from 30 s (45 atoms, 9 k-points, 6 steps) to 2.6 min (90 atoms, 6 k-points, 8 steps) on 16 vCPUs (AMD EPYC), summing to 11 min.", "r²SCAN single point, 14 runs (cell with vacuum): from 18 s (45 atoms, 9 k-points) to 2.4 min (150 atoms, 8 k-points) on 16 vCPUs (AMD EPYC), summing to 13 min.", "r²SCAN single point, 6 runs: from 17 s (15 atoms, 64 k-points) to 77 s (30 atoms, 48 k-points) on 4 vCPUs (AMD EPYC), summing to 4.0 min.", "r²SCAN single point with band energies, 4 runs (cell with vacuum): from 94 s (90 atoms, 8 k-points, bands at 18 k-points) to 4.6 min (150 atoms, 8 k-points, bands at 13 k-points) on 16 vCPUs (AMD EPYC), summing to 11 min.", "r²SCAN single point with band energies (15 atoms, 36 k-points, bands at 1 k-point): 8 s on 4 vCPUs (AMD EPYC).", "HSE06 single point with band energies (15 atoms, 36 k-points, bands at 1 k-point): 21 s on 16 vCPUs (AMD EPYC).", "HSE06 single point, 3 runs (cell with vacuum): from 25 min (60 atoms, 6 k-points) to 31 min (60 atoms, 3 k-points) on 16 vCPUs (AMD EPYC), summing to 86 min.", "HSE06 single point (90 atoms, 3 k-points, cell with vacuum): 57 min on 32 vCPUs (AMD EPYC).", "Together these used 67 vCPU-hours.", "These runs were for 5 cuts of its faces together."]}}